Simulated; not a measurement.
{"formula": "Fe7Ni5", "space_group": "Cmmm", "property": "magnetic moments under pressure", "method": {"name": "r²SCAN, from cells of slightly less and more volume with the shape and atoms relaxed, at 0 K", "program": "dft", "known_error": "In our tests of r²SCAN on three strongly magnetic metals, the net moment's fall with pressure was within 12% of the measured one in two of them, but three times too small in YFe₂, and in 29 crystals whose d ln m/d ln V was 1 or more, another meta-GGA found no magnetic order in half, and typically differed by a factor of two in the rest."}, "notes": ["The remaining notes are on the crystal's structure and ground state.", "r²SCAN puts the magnetic metals Cr, Fe and Co too low in energy beside many of their compounds, so one that has been made can seem unstable, most of all where that element is among its competing phases.", "r²SCAN can give a metal moments that are too large, or that the real one lacks, and can choose the wrong order."], "structure": {"cell": {"a": 5.369, "b": 15.46, "c": 3.302}, "sites": [["Fe", "2a", 0, 0, 0], ["Fe", "4i", 0, 0.172, 0], ["Fe", "8q", 0.2452, 0.4151, 0.5], ["Ni", "2b", 0.5, 0, 0], ["Ni", "4f", 0.25, 0.25, 0.5], ["Ni", "4i", 0, 0.3352, 0]], "relaxed_in": "r²SCAN", "starting_structure": "a calculated one from the Alexandria database"}, "values": {"log_moment_slope_with_log_volume": 0.49, "hydrostatic_bulk_modulus_GPa": 185}, "ground_state": {"method": "r²SCAN", "program": "dft", "energy_above_hull_meV_per_atom": 55, "magnetic_order": "ferromagnetic"}, "notes_on_the_results": {"notes": ["With 2% less and more volume (steps of 0.02 in ln V), and the shape and atoms relaxed, in the same magnetic order, the pressure changes by +3.86 and −3.55 GPa, which is a bulk modulus of 185 GPa. Each 1% of volume changes a by 0.35%, b by 0.23% and c by 0.42%.", "The integral of the spin density's size, which is 2.24 μB per atom, changes by −1.00% when squeezed and by +0.95% when stretched, so d ln m/d ln V is 0.49. The net moment changes by −0.202 and +0.190 μB per formula unit."]}, "run_times": {"this_property": ["r²SCAN relaxation in a fixed cell (12 atoms, 640 k-points, spin-polarised, 1 step): 4 s on one H100 GPU.", "r²SCAN relaxation in a fixed cell, 7 runs (12 atoms, 640 k-points, spin-polarised, 3 steps): 27 to 62 s each on 16 vCPUs, summing to 4.8 min.", "Together these used 77 vCPU-minutes and 4 s of an H100."]}}